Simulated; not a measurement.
{"formula": "Ag2MnInS4", "space_group": "I-4", "property": "relaxed structure and formation energy", "method": {"name": "r²SCAN", "program": "dft", "known_error": "On magnetic metals in our tests, it missed measured formation enthalpies by 0.08 eV per atom and volumes by 2% on average. Its competing phases and elements may have used one too. Put on one zero, their energies agreed within 0.13 meV per atom in nine of ten, but about one magnetic run in fifty ended in another state."}, "notes": ["A learned potential took the relaxation's first steps, and DFT finished it. No distortion of lower symmetry was looked for, except any that an order of spins or orbitals brings, so the crystal may be unstable against one.", "The hull is built from a list of measured and predicted phases of these elements, in the same method. Most of those were relaxed by a learned potential and then loosely by DFT, which in a few left the potential's cell as it was.", "In our tests the cohesive energies of 22 transition metals missed by 0.4 eV per atom on average, and a compound carries its elements' errors in proportion.", "The states at the Fermi level are averaged over about 0.1 eV.", "A label such as Ag1 counts that element's sites, in the structure's order.", "Our list of phases has no other structure of this formula, so none was compared.", "Without a U, r²SCAN can turn an insulating sulfide or selenide with moments into a metal, as r²SCAN did GaV₄S₈ in our tests, though most such metals had no gap in HSE06 either.", "r²SCAN can give a metal moments that are too large, or that the real one lacks, and can choose the wrong order."], "caution": "Some of these results are doubtful; see the notes after them.", "structure": {"cell": {"a": 5.762, "c": 11.118}, "sites": [["Ag", "2a", 0, 0, 0], ["Ag", "2c", 0, 0.5, 0.25], ["Mn", "2b", 0, 0, 0.5], ["In", "2d", 0, 0.5, 0.75], ["S", "8g", 0.2327, 0.2394, 0.6201]], "relaxed_in": "r²SCAN", "before_relaxation": {"source": "a calculated one from the Alexandria database", "space_group": "I-4", "cell": {"a": 5.778, "c": 11.186}, "sites": [["Ag", "2a", 0, 0, 0], ["Ag", "2c", 0, 0.5, 0.25], ["Mn", "2b", 0, 0, 0.5], ["In", "2d", 0, 0.5, 0.75], ["S", "8g", 0.2299, 0.2357, 0.6184]]}}, "values": {"formation_energy_eV_per_atom": -0.555, "energy_above_hull_meV_per_atom": 45, "cohesive_energy_eV_per_atom": 3.45, "band_gap_eV": 0.0, "states_at_fermi_level_per_eV_per_atom": 0.44, "unenhanced_sommerfeld_coefficient_mJ_per_K2_per_mol_of_atoms": 1.04, "density_g_per_cm3": 4.62, "volume_Å3_per_atom": 23.07, "magnetic_order": "ferromagnetic", "kind_of_order_is_decided_in_this_method": true, "net_moment_μB_per_formula_unit": 4.0, "dimensions_of_bonding": 3, "is_polar": false, "nearest_neighbours_Å": {"Mn–S": 2.34, "In–S": 2.48, "Ag–S": 2.52}, "neighbours": {"Ag1": "4 S at 2.53 Å [AgS₄ tetrahedron, angles 106 to 116°]", "Ag2": "4 S at 2.52 Å [AgS₄ tetrahedron]", "Mn": "4 S at 2.34 Å [MnS₄ tetrahedron]", "In": "4 S at 2.48 Å [InS₄ tetrahedron]", "S": "1 Mn at 2.34 Å, 1 In at 2.48 Å and 2 Ag at 2.52 and 2.53 Å"}, "lowest_mixture_of_other_formulas": [{"formula": "AgInS2", "space_group": "I-42d", "share_of_atoms": 0.5, "formation_energy_eV_per_atom": -0.576, "structure_is_from": "the Materials Project"}, {"formula": "AgMn2S4", "space_group": "Fd-3m", "share_of_atoms": 0.292, "formation_energy_eV_per_atom": -0.697, "structure_is_by_analogy": true}, {"formula": "Ag2S", "space_group": "Cmcm", "share_of_atoms": 0.125, "formation_energy_eV_per_atom": -0.125, "structure_is_from": "the Materials Project"}, {"formula": "MnS", "space_group": "F-43m", "share_of_atoms": 0.083, "formation_energy_eV_per_atom": -1.12, "structure_is_from": "the Materials Project"}], "energy_above_that_mixture_meV_per_atom": 45}, "notes_on_the_results": {"notes": ["Through its 4 S, each Ag shares corners with 4 Ag (Ag–S–Ag 105°), 4 Mn and 4 In. Through its 4 S, Mn shares corners with 8 Ag and 4 In. Through its 4 S, In shares corners with 8 Ag and 4 Mn.", "The formation energy is relative to fcc Ag, antiferromagnetic δ-Mn (lower in r²SCAN than its usual form), tetragonal In and orthorhombic S₈.", "The MnS in the mixture lies 45 meV per atom below its usual form, which is in space group Fm-3m (COD 9008675).", "The Mn ions lie on a symmetry axis and, by a rough count from the net moment, may have their d level partly filled. Uniform strains that split it led to no clearly lower state, but no run started from a Jahn–Teller distortion that alternates from ion to ion. So r²SCAN could have missed a gap that needs such a distortion, or an order of the orbitals or charges."]}, "run_times": {"relaxation_and_ground_state": ["The learned potential PET-OMat, first guess at the structure, which DFT may not use (8 atoms): 7 s on 4 vCPUs (Intel Xeon).", "r²SCAN single point, 6 runs (8 atoms, spin-polarised): from 9 s (4×4×4 k-mesh) to 15 s (5×5×5 k-mesh, light settings) on 4 vCPUs (AMD EPYC), summing to 76 s.", "r²SCAN single point, 7 runs (spin-polarised): from 13 s (8 atoms, 8×8×8 k-mesh, light settings) to 2.8 min (32 atoms, 128 k-points, light settings) on 16 vCPUs (AMD EPYC), summing to 5.3 min.", "r²SCAN relaxation, 2 runs (spin-polarised): 16 s (8 atoms, 200 k-points, 4 steps) and 49 s (16 atoms, 128 k-points, 5 steps) on 16 vCPUs (AMD EPYC).", "r²SCAN single point with band energies, 3 runs (8 atoms, 432 k-points, spin-polarised): from 18 s (bands at 13 k-points) to 28 s (bands at 150 k-points) on 16 vCPUs (AMD EPYC), summing to 65 s.", "Together these used 2.1 vCPU-hours."]}}